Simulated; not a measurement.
{"formula": "Sr2HgAs2", "space_group": "Cmc2_1", "property": "spin–orbit splittings at the band edges", "method": {"name": "r²SCAN with spin–orbit coupling", "program": "dft", "known_error": "In our tests on 11 semiconductors with no atom heavier than tellurium, r²SCAN's split-off energies were typically 5% under the measured ones (in Carrier and Wei, arXiv:cond-mat/0403409), while its gaps are usually too narrow, and its spin splittings have had only one test against measurement (Sakano et al., arXiv:1205.3005)."}, "notes": ["The bands, and so the gap, were made self-consistent with spin–orbit coupling, with no atom moved."], "caution": "The crystal's structure or ground state is in some doubt; see the notes after the results.", "values": {"r²SCAN_gap_without_the_coupling_eV": 0.44, "r²SCAN_gap_with_the_coupling_eV": 0.41, "valence_top_at": "Γ", "conduction_bottom_at": "Γ", "valence_split_off_energy_eV": 0.23, "valence_spin_splitting_meV": 0, "valence_spin_splitting_coefficient_α_eV_Å": 0.32, "conduction_spin_splitting_meV": 0, "conduction_spin_splitting_coefficient_α_eV_Å": 0.31}, "structure": {"cell": {"a": 4.449, "b": 16.905, "c": 7.545}, "sites": [["Sr", "4a", 0, 0.0319, 0], ["Sr", "4a", 0, 0.2027, 0.3463], ["Hg", "4a", 0, 0.4032, 0.1594], ["As", "4a", 0, 0.1761, 0.7573], ["As", "4a", 0, 0.4346, 0.7912]], "relaxed_in": "r²SCAN+rVV10", "starting_structure": "a calculated one, made by putting other elements into a structure from the Materials Project or the Crystallography Open Database and relaxing it with the learned potential PET-OMat"}, "ground_state": {"method": "r²SCAN+rVV10", "program": "dft", "energy_above_hull_meV_per_atom": 0, "magnetic_order": "none"}, "notes_on_the_results": {"notes": ["Without the coupling, the valence edge at Γ has three levels within 212 meV. With it, the second pair of levels there lies 159 meV lower than the first, and the third 351 meV lower. That fits one threefold level which the crystal field has split, with a split-off energy of 228 meV, though the levels' orbitals weren't examined.", "Without the coupling, the conduction edge isn't a threefold level that lies clear of the other bands, so it gets no split-off energy.", "Spins at the valence edge: the band's two branches lie within 1 meV of each other. Near Γ they part by 2αk, with a linear coefficient α of 0.32 eV Å along [1 0 0], 0.20 along [0 1 0], and next to nothing at right angles to both. The spins circle round the point at right angles to k, in Rashba's pattern. Their component along any one axis makes up at most 76% of their squared length, with each direction of k weighted by its splitting squared. Rashba's pattern makes up 93% of the spins' squared length, with the same weights.", "Spins at the conduction edge: the band's two branches lie within 1 meV of each other. Near Γ they part by 2αk, with a linear coefficient α of 0.31 eV Å along [1 0 0], 0.12 along [0 1 0], and next to nothing at right angles to both. The spins mix Rashba's pattern with Dresselhaus's. Their component along any one axis makes up at most 87% of their squared length, with each direction of k weighted by its splitting squared. Rashba's pattern makes up 84% of the spins' squared length, with the same weights.", "The remaining notes are on the crystal's structure and ground state.", "In r²SCAN+rVV10, a gap as narrow as this crystal's is often half the real one, or less."]}, "run_times": {"this_property": ["r²SCAN single point (10 atoms, 45 k-points): 41 s on 4 vCPUs (AMD EPYC 7R43).", "r²SCAN single point (10 atoms, 160 k-points): 12 s on 16 vCPUs (Intel Xeon).", "r²SCAN single point with band energies, 2 runs (10 atoms, 80 k-points): 9 s (bands at 4 k-points) and 44 s (bands at 83 k-points) on 4 vCPUs.", "r²SCAN+SOC single point with band energies (10 atoms, 48 k-points, with a search for the band edges over many further k-points): 67 s on 16 vCPUs (Intel Xeon).", "Together these used 27 vCPU-minutes."]}}